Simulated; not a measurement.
{"formula": "MgMnB14", "space_group": "Imma", "property": "orbital make-up of the electronic states", "method": {"name": "r²SCAN, with Löwdin's projections of the states", "program": "our DFT code", "known_error": "In our tests on 61 crystals, our DFT code and VASP agreed within 0.05 eV on a centre and 1 point on a share nine times in ten, but another choice of orbitals often changes a share by 10 to 60% of itself, and typically moves a centre by 0.1 eV, or by 0.3 for an early metal's d and 0.7 for a metal's p."}, "notes": ["Our DFT code projects the states on free atoms' orbitals, made orthogonal by Löwdin's method, and our own script averages over energy, so counts and shares are approximate.", "A shell's centre is the mean energy of the middle 80% of its filled states, over all its element's atoms, and its marks are the means around their 10% and 90% points. Its count includes its share of the bonds, so a formally empty shell has one too.", "Energies are from the valence-band top, and states are counted down to −12 eV, or −17 for B 2p. A shell may have gaps between its marks, so its centre is a mean and needn't be a level. Weight in a distant band can pull a mark far out, and the centre too.", "The shares of the highest filled and the lowest empty state are means over any states that are degenerate with them. Those within 0.3 eV can differ, since a flatter band nearby can outweigh that state.", "The rest of the states lies in shells that aren't named, such as most elements' outer s, or in no orbital, as between the atoms. Most metals' empty p shells aren't projected on, so their neighbours' counts and shares take in part of that weight.", "The remaining notes are on the crystal's structure and ground state.", "r²SCAN can choose the wrong magnetic order, or give one to a crystal that really has none."], "caution": "The crystal's structure or ground state is in some doubt; see the notes after the results.", "structure": {"cell": {"a": 5.924, "b": 10.414, "c": 8.118}, "sites": [["Mg", "4e", 0, 0.25, 0.637], ["Mn", "4c", 0.25, 0.25, 0.25], ["B", "8h", 0, 0.0833, 0.1745], ["B", "8h", 0, 0.1408, 0.3818], ["B", "8h", 0, 0.1665, 0.973], ["B", "16j", 0.1571, 0.0642, 0.8369], ["B", "16j", 0.2469, 0.0789, 0.0454]], "relaxed_in": "r²SCAN", "starting_structure": "a calculated one from the Alexandria database"}, "values": {"filled_shells": {"Mn 3d": {"electrons_per_atom": 5.5, "centre_eV": -3.28, "lower_mark_eV": -6.5, "upper_mark_eV": -0.9}, "B 2p": {"electrons_per_atom": 2.5, "centre_eV": -5.97, "lower_mark_eV": -12.0, "upper_mark_eV": -2.2}}, "shares_within_0.3_eV_of_the_valence_band_top_percent": {"B 2p": 60, "Mn 3d": 32, "the rest": 8}, "shares_within_0.3_eV_of_the_conduction_band_bottom_percent": {"B 2p": 63, "Mn 3d": 22, "the rest": 15}, "shares_of_the_highest_filled_state_percent": {"B 2p": 63, "Mn 3d": 32, "the rest": 5}, "shares_of_the_lowest_empty_state_percent": {"B 2p": 64, "Mn 3d": 22, "the rest": 14}}, "ground_state": {"method": "r²SCAN", "program": "our DFT code", "energy_above_hull_meV_per_atom": 32, "magnetic_order": "antiferromagnetic"}, "notes_on_the_results": {"notes": ["The remaining notes are on the crystal's structure and ground state.", "Calculated moments can open a gap as narrow as this crystal's in one that is really a metal, as r²SCAN's do in TaSe₂, though a real gap may also be wider."]}, "run_times": {"this_property": ["Our DFT code, r²SCAN single point with density of states (32 atoms, 6×6×6 k-mesh, 12×12×12 k-mesh for the density of states, spin-polarised): 4.9 min on 16 vCPUs (Intel Xeon)."]}}